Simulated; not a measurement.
{"formula": "Pb2O3", "space_group": "P2_1/c", "property": "relaxed structure and ground state", "method": {"name": "rev-vdW-DF2", "program": "VASP 6.6.1", "in_general": "The crystal is relaxed with density functional theory in VASP, a plane-wave PAW code, using rev-vdW-DF2, a nonlocal van der Waals functional, with spin. DFT starts from a learned potential's guess (PET-MAD or PET-OMat) where that lies near the starting structure, and from the starting structure too where the guess goes far. A few collinear magnetic orders are tried wherever a moment survives, and the relaxation keeps the starting symmetry unless such an order lowers it. All this is at 0 K, for perfectly ordered crystals, without zero-point energy, spin–orbit coupling or a Hubbard U. VASP gives the energies, forces and stresses, and our own optimiser moves the atoms and the cell, with the stress corrected for the finite cutoff.", "caveats": ["Spin–orbit coupling, which is left out, may narrow or close this gap. In our tests on 186 insulators with lead, pooled over methods from PBE and r²SCAN to hybrids and G₀W₀, it took 0.3 eV off the gap in the median, and up to 1.4."]}, "structure": {"cell": {"a": 7.625, "b": 5.724, "c": 7.869, "beta": 112.87}, "sites": [["Pb", "4e", 0.091, 0.2457, 0.1168], ["Pb", "4e", 0.3873, 0.7415, 0.8583], ["O", "4e", 0.072, 0.0634, 0.3613], ["O", "4e", 0.1913, 0.5933, 0.5495], ["O", "4e", 0.3724, 0.1286, 0.7699]], "relaxed_in": "rev-vdW-DF2", "starting_structure": "a calculated one from the Materials Project", "before_relaxation": {"space_group": "P2_1/c", "cell": {"a": 7.601, "b": 5.681, "c": 7.851, "beta": 112.93}, "sites": [["Pb", "4e", 0.0886, 0.2456, 0.1171], ["Pb", "4e", 0.3877, 0.7417, 0.8539], ["O", "4e", 0.0663, 0.0675, 0.3596], ["O", "4e", 0.1906, 0.5912, 0.5504], ["O", "4e", 0.3687, 0.1269, 0.7651]]}}, "values": {"volume_Å3_per_atom": 15.82, "density_g_per_cm3": 9.71, "formation_energy_eV_per_atom": -1.067, "band_gap_eV": 1.08, "least_direct_gap_eV": 1.14, "magnetic_order": "none"}, "notes_on_the_results": {"notes": ["Relaxed Pb₂O₃: space group P2_1/c, 20 atoms in the primitive cell, 15.82 Å³ per atom, 9.71 g/cm³", "Neighbours: Pb1 has 6 O at 2.14 to 2.25 Å [PbO₆ octahedron, angles 80 to 99°]. Pb2 has 6 O at 2.31 to 2.98 Å [1 more O at 3.43 Å]. O1 has 4 Pb (2 at 2.24, 1 at 2.25 and 1 at 2.98 Å). O2 has 4 Pb (2 at 2.22, 1 at 2.46 and 1 at 2.67 Å). O3 has 4 Pb (3 at 2.14 to 2.50 and 1 at 2.88 Å). The shortest Pb–Pb distance is 3.35 Å.", "Formation energy: −1.067 eV per atom, from fcc Pb (space group Fm-3m) and O₂ molecules.", "Magnetism: no moments survive from a start with parallel spins.", "Band gap (rev-vdW-DF2): 1.08 eV, indirect, from a point near k = (0, 0.22, 0) to a point near k = (0.26, 0, −0.36). The least direct gap is 1.14 eV, at the zone-boundary point k = (0.5, 0, 0). Spin–orbit coupling, which is left out, may narrow or close this gap. In our tests on 186 insulators with lead, pooled over methods from PBE and r²SCAN to hybrids and G₀W₀, it took 0.3 eV off the gap in the median, and up to 1.4. Here k is in the reciprocal axes of the conventional cell."]}, "run_times": {"this_calculation": ["VASP, rev-vdW-DF2 single point, 2 runs (20 atoms): 2.0 min (24 k-points, spin-polarised, light settings) and 2.3 min (72 k-points) on 32 vCPUs (AMD EPYC).", "The learned potential PET-OMat, finite-difference Hessian to precondition DFT's relaxation (20 atoms): 17 s on 4 vCPUs (Intel Xeon).", "VASP, rev-vdW-DF2 relaxation (20 atoms, 24 k-points, 4 steps): 4.3 min on 32 vCPUs (AMD EPYC).", "VASP, rev-vdW-DF2 single point with band energies (20 atoms, 36 k-points, bands at 191 k-points): 6.5 min on 32 vCPUs (AMD EPYC).", "Together these used 8.0 vCPU-hours."]}}